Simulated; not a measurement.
{"material": "amorphous SiO₂/largely crystalline HfO₂ with an oxide layer of 75% Nb and 25% Mg", "family": "dipole layers between amorphous silica and largely crystalline hafnia", "design": {"dopant": "Mg", "codopant": "Nb", "share": 75}, "added_cations_1e14_per_cm2": {"Mg": 1.81, "Nb": 5.44}, "method": "Learned potentials made this structure. NEP89 quenched the two films, and PET-MAD relaxed them, and then, with every mass set to 25 u, melted the middle of the stack at 5000 K, held it at 3200 K for 4.5 ps, cooled it to 1400 K in 9 ps and then to 100 K, and relaxed it. r²SCAN at 500 eV (PAW, Γ point, dipole correction) then relaxed it for up to 12 steps, towards 0.12 eV/Å. Atoms tagged 0 stayed where the potentials put them, and those tagged 2 moved as one body. The undoped stacks' and crystalline oxides' values were calculated beforehand in the DFT code, with the same PAW files. A threshold shift is the vacuum step of a blank, which is the same stack with a layer of HfO₂, less this stack's.", "check_against_measurements": "This method missed its check: for six elements, differences between mean shifts were 0.32 V off, where 0.25 was allowed and predicting no change gives 0.44. That supports a large change's direction, and not its size. The other quantities are unchecked. No measured shift was compared for Nb.", "limits": "There is no silicon channel, gate metal or fixed charge, and the layer was put at the interface by hand. The potentials have no explicit long-range electrostatics. PET-MAD's energies favour large dipoles more than r²SCAN's do, so it probably exaggerates differences between layers. The slab's free faces can set its gap. The melt's height is fixed by an assumed volume for each oxide, which the added thickness mostly repeats.", "note": "This is one small glass. Its step scatters from glass to glass by 0.6 to 1.2 V, depending on the layer, so only the mean of many is a prediction. A state's shares are as the DFT code divides it among the atoms, and another division would give other shares.", "zero_of_the_shifts": "The blank only adds HfO₂ to HfO₂, which should shift nothing, yet its vacuum step lies 0.26 ± 0.05 V from that of the stack with no layer, for an unknown cause. So the zero of these shifts is unsure by about that much, and those from the blank were mostly more negative than the measured ones. This layer's mean shift is negative from the blank and positive from the stack with no layer, so the calculation doesn't show which way it moves a threshold.", "threshold_shift_of_all_cells_V": {"mean": -0.23, "standard_error": 0.07, "cells": 128, "mean_from_the_stack_with_no_layer": 0.035}, "r2SCAN": {"vacuum_step_hafnia_less_silica_eV": -1.035, "slab_gap_eV": 3.696, "highest_filled_state_shares": {"O": 0.96, "Si": 0.0, "Hf": 0.03, "Nb": 0.01, "Mg": 0.0}, "lowest_empty_state_shares": {"O": 0.31, "Si": 0.01, "Hf": 0.03, "Nb": 0.65, "Mg": 0.0}, "threshold_shift_V": -0.514, "largest_force_left_eV_per_angstrom": 0.056, "dopants": {"Mg": {"effective_coordination_number": 3.46, "oxygen_bond_angstrom": 1.978, "share_of_its_oxygens_on_Si": 0.5, "share_of_its_oxygens_on_Hf": 0.5}, "Nb": {"effective_coordination_number": 4.99, "oxygen_bond_angstrom": 1.93, "share_of_its_oxygens_on_Si": 0.28, "share_of_its_oxygens_on_Hf": 0.44}}, "Si_O_Si_bridges": 41, "oxygens_on_one_Si": 14, "O_O_bonds": 0}, "structure_from_the_learned_potentials": {"cell_angstrom": [10.5, 10.5, 29.0], "elements": "O O Si O O O O O O O Si O O O Si Si O O Si Si O O Si Si O O Si O Si Si O Si Si Si Si Si O Si Si O Si O Si O O O O O Si O O O O O O Si O O O O O O O Si O O Si O O O O O Hf O O Hf O O O O O Hf Hf Hf O Hf O O O O Hf O O O Hf O O Hf Hf O O O O O O O Hf O O O Hf Hf Hf O O O O O O O O Hf O O O Hf Hf Hf O Hf O Hf O O Hf O O O O Hf Hf Hf O O O O O O O O O O Nb Nb O Nb O Nb Nb Mg Mg O Nb O O O O O O", "tags": "0101110100101101000010010111110001110000000001010000111101111101111110002112122122111122222122111122112112122111211221212211211212222112112212211111111111111111111111111", "positions_angstrom": [[8.918, 8.432, 8.23], [3.042, 0.875, 12.1], [9.775, 1.052, 6.996], [6.874, 9.343, 9.656], [9.067, 8.829, 10.855], [5.303, 0.711, 10.81], [4.837, 8.443, 7.828], [0.825, 7.709, 11.215], [6.283, 1.078, 8.443], [0.777, 1.049, 6.408], [5.017, 1.39, 19.259], [5.702, 6.305, 5.399], [0.542, 0.071, 10.762], [4.512, 6.747, 9.735], [7.134, 6.383, 6.271], [1.184, 8.977, 14.242], [3.78, 4.45, 5.144], [2.109, 9.531, 5.284], [1.842, 8.138, 6.125], [5.511, 2.351, 7.798], [4.962, 5.075, 16.669], [2.535, 3.349, 7.098], [4.111, 5.93, 5.795], [9.338, 4.118, 10.25], [6.579, 3.515, 7.575], [0.101, 9.363, 13.031], [0.317, 1.421, 9.882], [3.52, 5.804, 11.925], [0.034, 9.149, 11.425], [8.108, 8.292, 9.664], [4.159, 5.885, 7.419], [8.142, 3.76, 7.297], [2.794, 3.078, 8.667], [2.514, 1.0, 13.688], [4.041, 5.344, 10.471], [0.225, 6.278, 11.759], [8.94, 2.442, 6.696], [2.239, 0.499, 5.982], [9.228, 8.556, 6.639], [8.087, 7.658, 5.87], [5.133, 6.892, 8.262], [8.111, 5.044, 6.272], [3.501, 2.99, 5.833], [4.367, 2.756, 8.867], [4.866, 2.257, 6.323], [10.038, 2.679, 10.701], [2.849, 6.98, 5.476], [8.055, 4.32, 11.283], [3.508, 9.333, 8.157], [3.264, 0.193, 7.263], [6.653, 6.576, 7.814], [2.259, 8.384, 7.694], [7.613, 6.761, 10.12], [1.159, 5.352, 12.673], [3.376, 1.989, 14.667], [3.987, 10.384, 11.181], [0.204, 7.961, 6.182], [2.904, 4.462, 9.661], [7.82, 1.149, 10.735], [6.573, 6.296, 12.422], [4.507, 9.167, 12.159], [5.597, 4.727, 10.546], [8.663, 4.085, 8.808], [6.648, 0.46, 9.931], [3.406, 9.774, 9.748], [10.311, 5.378, 10.455], [6.912, 5.566, 11.027], [1.706, 2.082, 9.331], [7.618, 4.665, 14.302], [9.102, 10.183, 6.387], [2.8, 1.732, 5.051], [9.939, 0.973, 8.616], [10.374, 7.975, 23.522], [1.64, 10.13, 20.171], [1.004, 1.748, 16.643], [6.874, 2.727, 23.525], [9.095, 8.201, 17.607], [1.627, 4.02, 23.896], [3.374, 1.252, 22.135], [5.042, 8.028, 19.572], [10.372, 9.227, 21.939], [3.374, 2.726, 23.523], [1.027, 3.81, 16.592], [10.225, 9.282, 19.853], [8.566, 1.951, 14.115], [9.327, 6.57, 18.739], [8.624, 1.582, 23.949], [3.374, 6.503, 22.137], [6.875, 6.502, 22.137], [8.622, 9.27, 23.897], [8.624, 5.39, 22.424], [8.476, 10.455, 20.303], [10.375, 6.504, 22.133], [1.623, 1.58, 23.947], [1.828, 0.763, 18.289], [4.293, 4.568, 14.039], [0.477, 9.609, 15.537], [0.038, 3.75, 19.899], [3.374, 7.976, 23.524], [5.124, 1.58, 23.948], [8.592, 7.92, 20.104], [1.532, 7.411, 14.175], [10.373, 1.253, 22.136], [8.826, 2.696, 19.59], [7.279, 6.155, 18.517], [5.124, 6.83, 23.949], [5.277, 6.421, 18.057], [6.873, 9.226, 21.94], [10.373, 3.977, 21.942], [6.458, 2.09, 18.866], [6.794, 8.978, 19.88], [8.311, 1.064, 18.512], [6.875, 7.975, 23.524], [0.73, 7.605, 19.387], [0.037, 4.852, 18.128], [5.12, 4.021, 23.897], [8.62, 4.022, 23.899], [2.966, 3.625, 17.474], [6.874, 1.253, 22.137], [7.666, 3.947, 17.367], [8.626, 6.83, 23.949], [5.124, 0.14, 22.424], [2.802, 9.232, 17.976], [7.073, 9.928, 18.09], [3.374, 3.976, 21.939], [3.274, 4.19, 19.419], [7.202, 4.123, 19.317], [1.623, 0.14, 22.421], [5.287, 4.904, 19.687], [5.124, 5.39, 22.424], [5.123, 9.27, 23.897], [8.622, 0.141, 22.424], [6.874, 3.975, 21.941], [1.449, 2.453, 19.344], [2.839, 8.147, 19.558], [1.622, 9.271, 23.895], [2.124, 4.755, 15.225], [10.296, 0.209, 18.421], [3.374, 9.225, 21.94], [10.374, 2.726, 23.525], [10.041, 0.867, 15.225], [1.623, 5.39, 22.424], [1.623, 6.83, 23.949], [8.835, 5.145, 20.24], [8.498, 6.9, 15.57], [9.825, 3.813, 15.597], [5.983, 2.809, 15.552], [1.633, 4.984, 20.358], [5.835, 8.02, 16.894], [9.387, 6.571, 12.693], [0.946, 1.396, 13.846], [3.3, 6.342, 18.746], [4.963, 8.687, 13.944], [4.298, 3.597, 15.573], [4.01, 7.195, 14.41], [7.716, 8.524, 16.318], [4.08, 0.878, 18.02], [2.716, 5.843, 13.712], [7.908, 6.413, 13.832], [8.331, 2.198, 12.201], [4.617, 9.697, 17.098], [8.721, 1.653, 16.667], [7.98, 3.241, 15.635], [5.383, 0.117, 20.247], [6.777, 8.073, 14.261], [2.584, 9.85, 14.059], [8.352, 9.94, 15.453], [4.164, 2.515, 19.971], [4.975, 9.96, 15.199]]}, "structure_after_r2SCAN": {"cell_angstrom": [10.5, 10.5, 29.0], "elements": "O O Si O O O O O O O Si O O O Si Si O O Si Si O O Si Si O O Si O Si Si O Si Si Si Si Si O Si Si O Si O Si O O O O O Si O O O O O O Si O O O O O O O Si O O Si O O O O O Hf O O Hf O O O O O Hf Hf Hf O Hf O O O O Hf O O O Hf O O Hf Hf O O O O O O O Hf O O O Hf Hf Hf O O O O O O O O Hf O O O Hf Hf Hf O Hf O Hf O O Hf O O O O Hf Hf Hf O O O O O O O O O O Nb Nb O Nb O Nb Nb Mg Mg O Nb O O O O O O", "tags": "0101110100101101000010010111110001110000000001010000111101111101111110002112122122111122222122111122112112122111211221212211211212222112112212211111111111111111111111111", "positions_angstrom": [[8.918, 8.432, 8.23], [3.101, 0.743, 11.984], [9.775, 1.052, 6.996], [6.893, 9.316, 9.644], [9.086, 8.793, 10.865], [5.374, 0.659, 10.806], [4.837, 8.443, 7.828], [0.874, 7.711, 11.189], [6.283, 1.078, 8.443], [0.777, 1.049, 6.408], [5.038, 1.013, 18.856], [5.702, 6.305, 5.399], [0.534, 0.059, 10.775], [4.54, 6.745, 9.733], [7.134, 6.383, 6.271], [1.284, 8.807, 14.193], [3.78, 4.45, 5.144], [2.109, 9.531, 5.284], [1.842, 8.138, 6.125], [5.511, 2.351, 7.798], [5.086, 4.741, 16.411], [2.535, 3.349, 7.098], [4.111, 5.93, 5.795], [9.392, 4.128, 10.213], [6.579, 3.515, 7.575], [0.112, 9.28, 13.059], [0.326, 1.407, 9.882], [3.644, 5.783, 11.867], [0.048, 9.127, 11.433], [8.13, 8.276, 9.663], [4.159, 5.885, 7.419], [8.142, 3.76, 7.297], [2.794, 3.078, 8.667], [2.543, 0.815, 13.53], [4.1, 5.311, 10.412], [0.317, 6.242, 11.679], [8.94, 2.442, 6.696], [2.239, 0.499, 5.982], [9.228, 8.556, 6.639], [8.087, 7.658, 5.87], [5.133, 6.892, 8.262], [8.111, 5.044, 6.272], [3.501, 2.99, 5.833], [4.367, 2.756, 8.867], [4.866, 2.257, 6.323], [10.072, 2.691, 10.678], [2.849, 6.98, 5.476], [8.108, 4.309, 11.243], [3.508, 9.333, 8.157], [3.264, 0.193, 7.263], [6.653, 6.576, 7.814], [2.259, 8.384, 7.694], [7.652, 6.743, 10.096], [1.279, 5.247, 12.477], [3.414, 1.753, 14.523], [4.085, 10.277, 11.127], [0.204, 7.961, 6.182], [2.915, 4.468, 9.634], [7.893, 1.134, 10.636], [6.618, 6.216, 12.392], [4.627, 9.005, 12.014], [5.657, 4.697, 10.444], [8.663, 4.085, 8.808], [6.695, 0.436, 9.895], [3.426, 9.744, 9.725], [10.348, 5.404, 10.35], [6.951, 5.537, 10.972], [1.716, 2.068, 9.325], [7.668, 4.359, 14.028], [9.102, 10.183, 6.387], [2.8, 1.732, 5.051], [9.939, 0.973, 8.616], [10.368, 7.541, 23.082], [1.629, 9.691, 19.745], [1.018, 1.461, 16.32], [6.867, 2.293, 23.084], [9.145, 7.998, 17.435], [1.62, 3.586, 23.456], [3.367, 0.818, 21.695], [5.017, 7.66, 19.28], [10.366, 8.792, 21.498], [3.367, 2.291, 23.082], [1.062, 3.501, 16.264], [10.202, 8.832, 19.387], [8.563, 1.664, 13.876], [9.272, 6.144, 18.298], [8.618, 1.147, 23.509], [3.367, 6.068, 21.697], [6.868, 6.068, 21.696], [8.616, 8.836, 23.456], [8.618, 4.955, 21.984], [8.45, 9.996, 19.877], [10.368, 6.07, 21.693], [1.616, 1.145, 23.507], [1.814, 0.343, 17.86], [4.298, 4.327, 13.852], [0.651, 9.445, 15.52], [0.052, 3.32, 19.482], [3.368, 7.542, 23.084], [5.117, 1.145, 23.508], [8.613, 7.452, 19.772], [1.604, 7.252, 14.074], [10.367, 0.819, 21.696], [8.8, 2.286, 19.307], [7.221, 5.849, 18.261], [5.118, 6.395, 23.508], [5.262, 6.112, 17.78], [6.866, 8.791, 21.5], [10.366, 3.542, 21.502], [6.468, 1.739, 18.452], [6.83, 8.516, 19.479], [8.328, 0.709, 18.182], [6.869, 7.54, 23.083], [0.742, 7.171, 18.979], [0.052, 4.471, 17.76], [5.113, 3.586, 23.457], [8.614, 3.588, 23.458], [3.068, 3.268, 17.107], [6.868, 0.818, 21.697], [7.77, 3.685, 17.119], [8.62, 6.395, 23.509], [5.117, -0.295, 21.984], [2.851, 8.837, 17.602], [7.053, 9.59, 17.688], [3.367, 3.542, 21.498], [3.294, 3.801, 19.092], [7.162, 3.737, 19.046], [1.616, -0.294, 21.981], [5.268, 4.574, 19.452], [5.117, 4.956, 21.984], [5.116, 8.836, 23.457], [8.616, -0.293, 21.983], [6.867, 3.54, 21.5], [1.509, 2.068, 18.933], [2.807, 7.768, 19.204], [1.615, 8.836, 23.454], [2.124, 4.604, 15.023], [10.293, -0.095, 18.089], [3.367, 8.79, 21.499], [10.367, 2.292, 23.084], [10.086, 0.618, 14.938], [1.616, 4.956, 21.984], [1.616, 6.395, 23.509], [8.857, 4.74, 19.819], [8.503, 6.512, 15.57], [9.885, 3.493, 15.261], [6.063, 2.488, 15.323], [1.612, 4.57, 19.946], [5.839, 7.687, 16.628], [9.502, 6.456, 12.656], [0.996, 1.268, 13.617], [3.293, 5.95, 18.401], [5.162, 8.391, 13.728], [4.366, 3.299, 15.37], [4.114, 7.02, 14.324], [7.739, 8.311, 16.125], [4.078, 0.536, 17.626], [2.796, 5.687, 13.605], [8.026, 6.14, 13.767], [8.311, 2.25, 12.07], [4.636, 9.339, 16.784], [8.78, 1.384, 16.386], [8.009, 2.943, 15.382], [5.411, -0.279, 19.807], [6.99, 7.834, 14.168], [2.641, 9.689, 13.908], [8.497, 9.644, 15.236], [4.238, 2.142, 19.606], [5.157, 9.7, 14.92]]}, "run_times": ["melt and quench of 2 cells with the learned potential PET-MAD, 64 runs (169 atoms): 3,470 to 7,090 s each on 4 vCPUs (AMD EPYC, Intel Xeon).", "r²SCAN relaxation, 128 runs (169 atoms): 114 to 1,054 s each on 16 vCPUs (AMD EPYC, Intel Xeon).", "HSE06 single point, 4 runs (169 atoms): 475 to 845 s each on 16 vCPUs (AMD EPYC, Intel Xeon)."]}